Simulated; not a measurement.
{"formula": "Cr2Se3", "space_group": "C2/m", "property": "relaxed structure and formation energy", "method": {"name": "r²SCAN", "program": "dft", "known_error": "On magnetic metals in our tests, it missed measured formation enthalpies by 0.08 eV per atom and volumes by 2% on average. Its competing phases and elements may have used any of our builds. Put on one zero, their energies agreed within 0.13 meV per atom in nine of ten, but about one magnetic run in fifty ended in another state."}, "notes": ["A learned potential took the relaxation's first steps, and DFT finished it. No distortion of lower symmetry was looked for, except any that an order of spins or orbitals brings, so the crystal may be unstable against one.", "The hull is built from a list of measured and predicted phases of these elements, in the same method. Most of those were relaxed by a learned potential and then loosely by DFT, which in a few left the potential's cell as it was.", "In our tests the cohesive energies of 22 transition metals missed by 0.4 eV per atom on average, and a compound carries its elements' errors in proportion.", "The states at the Fermi level are averaged over about 0.1 eV.", "A label such as Cr1 counts that element's sites, in the structure's order.", "The formation energy is relative to antiferromagnetic bcc Cr and trigonal Se.", "Without a U, r²SCAN can turn an insulating sulfide or selenide with moments into a metal, as r²SCAN did GaV₄S₈ in our tests, though most such metals had no gap in HSE06 either.", "r²SCAN can give a metal moments that are too large, or that the real one lacks, and can choose the wrong order.", "r²SCAN's large moments on Cr made several metals' volumes over 5% too large in our tests."], "values": {"formation_energy_eV_per_atom": -0.78, "energy_above_hull_meV_per_atom": 54, "cohesive_energy_eV_per_atom": 3.69, "band_gap_eV": 0.0, "states_at_fermi_level_per_eV_per_atom": 0.37, "unenhanced_sommerfeld_coefficient_mJ_per_K2_per_mol_of_atoms": 0.88, "density_g_per_cm3": 5.66, "volume_Å3_per_atom": 20.02, "magnetic_order": "ferromagnetic", "kind_of_order_is_decided_in_this_method": true, "net_moment_μB_per_formula_unit": 6.0, "dimensions_of_bonding": 3, "is_polar": false, "nearest_neighbours_Å": {"Cr–Se": 2.46}, "neighbours": {"Cr1": "6 Se at 2.46 to 2.66 Å [CrSe₆ octahedron, angles 82 to 97°]", "Cr2": "6 Se at 2.50 to 2.63 Å [CrSe₆ octahedron, angles 86 to 95°]", "Se1": "4 Cr (2 at 2.50, 1 at 2.56 and 1 at 2.57 Å)", "Se2": "5 Cr (1 at 2.58, 2 at 2.63 and 2 at 2.66 Å)", "Se3": "3 Cr (2 at 2.46 and 1 at 2.53 Å)"}, "shortest_distances_of_other_pairs_Å": {"Cr–Cr": 3.19}, "lowest_mixture_of_other_formulas": [{"formula": "Cr5Se8", "space_group": "C2/m", "share_of_atoms": 0.65, "formation_energy_eV_per_atom": -0.798, "structure_is_from": "the Materials Project"}, {"formula": "Cr3Se4", "space_group": "C2/m", "share_of_atoms": 0.35, "formation_energy_eV_per_atom": -0.826, "structure_is_from": "the Materials Project"}], "energy_above_that_mixture_meV_per_atom": 28}, "measured": ["Measured on Cr2Se3 (phase not stated): cohesive energy 3.47 eV per atom (heats of formation).", "Measured: density 5.8 g/cm³ (M (monoclinic, I2/m)).", "Measured: density 5.84 g/cm³ (M (monoclinic, I2/m), X-ray density).", "Measured on Cr2Se3 (γ): formation enthalpy -246.7 kJ/mol (298.15 K, from Gibbs energy at 453 K and calorimetric entropies, electrochemical cell).", "Measured on Cr2Se3 (phase not stated): formation enthalpy -268 kJ/mol (derived from transport rate data, chemical transport rates).", "Measured on Cr2Se3 (R-3): volume 19.49 Å³/atom (diffraction)."], "structure": {"cell": {"a": 13.248, "b": 3.677, "c": 8.457, "beta": 103.65}, "sites": [["Cr", "4i", 0.1435, 0, 0.3315], ["Cr", "4i", 0.3333, 0, 0.1597], ["Se", "4i", 0.139, 0, 0.0262], ["Se", "4i", 0.2089, 0, 0.6438], ["Se", "4i", 0.4808, 0, 0.6762]], "relaxed_in": "r²SCAN", "before_relaxation": {"source": "a calculated one from the Open Quantum Materials Database", "space_group": "C2/m", "cell": {"a": 13.123, "b": 3.664, "c": 8.417, "beta": 103.49}, "sites": [["Cr", "4i", 0.1422, 0, 0.3297], ["Cr", "4i", 0.3327, 0, 0.1593], ["Se", "4i", 0.1369, 0, 0.0253], ["Se", "4i", 0.2089, 0, 0.643], ["Se", "4i", 0.4816, 0, 0.6757]]}}, "notes_on_the_results": {"notes": ["Through its 6 Se, each Cr shares a face with 1 Cr, edges with 4 Cr, and corners with 8 Cr (Cr–Se–Cr 125 to 134°).", "The crystal lies 54 meV per atom above another structure of this formula, a measured one (COD 1527062) in space group R-3. That structure has a formation energy of −0.834 eV per atom and 20.4 Å³ per atom, and is listed with 10 atoms in its primitive cell. On its own mesh of k-points, that structure's gap is zero in r²SCAN (a full calculation may find another magnetic order, and a gap that differs by about 1 eV)."]}, "run_times": {"relaxation_and_ground_state": ["The learned potential PET-OMat, first guess at the structure, which DFT may not use (10 atoms): 10 s on 4 vCPUs (Intel Xeon).", "r²SCAN single point, 2 runs (spin-polarised): 19 s (10 atoms, 60 k-points) and 44 s (20 atoms, 24 k-points) on 4 vCPUs (Intel Xeon).", "r²SCAN single point, 31 runs (spin-polarised): from 12 s (10 atoms, 288 k-points, light settings) to 62 s (40 atoms, 60 k-points, light settings) on 16 vCPUs (Intel Xeon), summing to 14 min.", "r²SCAN relaxation, 5 runs (spin-polarised): from 35 s (10 atoms, 200 k-points, 6 steps) to 78 s (20 atoms, 100 k-points, 7 steps) on 16 vCPUs (Intel Xeon), summing to 5.0 min.", "r²SCAN single point with band energies, 2 runs (10 atoms, 480 k-points, spin-polarised): 34 s (bands at 10 k-points) and 77 s (bands at 320 k-points) on 16 vCPUs (Intel Xeon).", "Together these used 5.7 vCPU-hours."]}}